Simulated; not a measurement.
{"formula": "Ti4Ta2Zn3C3", "space_group": "C2/c", "property": "orbital make-up of the electronic states", "method": {"name": "r²SCAN, with Löwdin's projections of the states", "program": "our DFT code", "known_error": "In our tests on 61 crystals, our DFT code and VASP agreed within 0.05 eV on a centre and 1 point on a share nine times in ten, but another choice of orbitals often changes a share by 10 to 60% of itself, and typically moves a centre by 0.1 eV, or by 0.3 for an early metal's d and 0.7 for a metal's p."}, "notes": ["Our DFT code projects the states on free atoms' orbitals, made orthogonal by Löwdin's method, and our own script averages over energy, so counts and shares are approximate.", "A shell's centre is the mean energy of the middle 80% of its filled states, over all its element's atoms, and its marks are the means around their 10% and 90% points. Its count includes its share of the bonds, so a formally empty shell has one too.", "In our tests against measurement (in arXiv:1505.05245 and arXiv:2007.11150), r²SCAN put the d states of Zn and Cd 1.6 to 3.2 eV too high.", "Energies are from the Fermi level, and states are counted down to −17 eV. A shell may have gaps between its marks, so its centre is a mean and needn't be a level. Weight in a distant band can pull a mark far out, and the centre too.", "Densities of states are of both spins, and are converged to about 5%, except beside narrow peaks and in dips. Those at the Fermi level are averaged over about 0.1 eV, so beside a steep edge they take in its tail.", "The rest of the states lies in shells that aren't named, such as most elements' outer s, or in no orbital, as between the atoms. Most metals' empty p shells aren't projected on, so their neighbours' counts and shares take in part of that weight.", "These states are calculated without spin–orbit coupling, which would split Ta 5d."], "values": {"filled_shells": {"Ti 3d": {"electrons_per_atom": 2.9, "centre_eV": -2.21, "lower_mark_eV": -6.4, "upper_mark_eV": -0.4}, "Ta 5d": {"electrons_per_atom": 4.1, "centre_eV": -2.9, "lower_mark_eV": null, "upper_mark_eV": -0.6}, "Zn 3d": {"electrons_per_atom": 9.9, "centre_eV": -6.85, "lower_mark_eV": -7.1, "upper_mark_eV": -6.6}, "C 2p": {"electrons_per_atom": 3.4, "centre_eV": -4.0, "lower_mark_eV": -5.6, "upper_mark_eV": -2.5}}, "states_at_the_fermi_level_per_eV_per_atom": 0.42, "mean_states_per_eV_per_atom_in_ranges_from_the_fermi_level": {"−1.5 to 0 eV": 0.67, "−0.3 to 0 eV": 0.46, "0 to 0.3 eV": 0.46, "0 to 1.5 eV": 0.46}, "shares_at_the_fermi_level_percent": {"Ti 3d": 58, "Ta 5d": 20, "C 2p": 4, "Zn 3d": 1, "the rest": 17}, "states_at_the_fermi_level_per_eV_per_atom_of_its_element": {"Ti 3d": 0.73, "Ta 5d": 0.5, "Zn 3d": 0.018, "C 2p": 0.065}}, "structure": {"cell": {"a": 9.227, "b": 5.326, "c": 13.934, "beta": 102.74}, "sites": [["Ti", "8f", 0.1116, 0.0811, 0.0853], ["Ti", "8f", 0.2206, 0.0846, 0.4147], ["Ta", "8f", 0.0556, 0.4156, 0.9134], ["Zn", "4e", 0, 0.9084, 0.25], ["Zn", "8f", 0.1621, 0.4211, 0.2493], ["C", "4c", 0.25, 0.25, 0], ["C", "8f", 0.0837, 0.2486, 0.5]], "relaxed_in": "r²SCAN", "starting_structure": "a calculated one from the Open Quantum Materials Database"}, "ground_state": {"method": "r²SCAN", "program": "our DFT code", "energy_above_hull_meV_per_atom": 75, "magnetic_order": "none"}, "notes_on_the_results": {"notes": ["Part of Ta 5d lies far down, among the s bands, which pull its lower mark down to −7.8 eV, so that isn't given as a value.", "Within 1.5 eV of the Fermi level the density of states, per eV and atom and averaged over about 0.1 eV, is highest (0.90) at −0.80 eV. It stays above half of that from −1.58 to −0.12 eV, which reaches beyond those 1.5 eV. Within 1.5 eV of the Fermi level it is lowest (0.33) at +0.75 eV."]}, "run_times": {"this_property": ["Our DFT code, r²SCAN single point with density of states (24 atoms, 192 k-points, 1,125-point k-mesh for the density of states): 71 s on 16 vCPUs (AMD EPYC)."]}}